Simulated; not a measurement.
{"series": "A molecule parts over two of the surface's atoms (the etchant: HX; the proton's relay: none; the surface: bare β-Mo₂N(001); the earlier steps: 1 × HX on one N; the atoms to which its halves are drawn: Mo and NH)", "what_changes": "the halogen X", "about": "These values are gathered from the members' own records, and the series may have further members that aren't given here. A pair of members is compared in the methods that have both. The methods disagree on it if two put it in opposite orders, each by more than any stated margin, and it's otherwise too close to tell if one is within that margin. Signs are counted likewise. A percentage is null where the mean size is within the margin. Agreement between methods doesn't show that they're right.", "quantities": [{"quantity": "the barrier from the lowest earlier minimum on the surface to the saddle, in eV", "methods_and_checks": ["Plane-wave PAW DFT on slabs in the DFT code, with no zero-point terms. A learned potential proposed the structures, r²SCAN+rVV10 converged them, and any other method is a single point on those. This sort of step hasn't been checked against measurements. Where 17 saddles from the same search were set against experiments, mostly for small molecules on silicon and metals, r²SCAN+rVV10's energy from the gas was off by 0.38 eV on average (70% of their mean size), and too low in 16. In a related check of 14 measured bonds of H, O, Cl and I atoms to metals, r²SCAN+rVV10 overbound by a mean 12% (28% in the four with a halogen), where RPBE erred by 5%. RPBE has no dispersion term, so can put a state that dispersion binds, as it does a large adsorbed molecule, far too high. The methods' agreement is therefore also counted without it."], "members": [{"member": "F", "note": "Its own record lists a doubt. Its path starts after some of the surface's atoms have changed their bonds, whose barrier wasn't calculated.", "r²SCAN+rVV10": 0.73, "rev-vdW-DF2": 0.81, "RPBE": 0.65}, {"member": "Cl", "note": "Its own record lists a doubt. Its path starts with one bond already parted, for which no saddle was located. Its path leads to Cl (on 2 Mo) + *NH–H, in a form 1.13 eV above the lowest product found in r²SCAN+rVV10. The barrier to that one wasn't calculated.", "r²SCAN+rVV10": 1.32, "rev-vdW-DF2": 1.4, "RPBE": 1.37}, {"member": "Br", "note": "Its own record lists a doubt. Its path starts with one bond already parted, for which no saddle was located. Its path leads to Br (on 3 Mo) + *NH–H, in a form 0.52 eV above the lowest product found in r²SCAN+rVV10. The barrier to that one wasn't calculated.", "r²SCAN+rVV10": 1.45, "rev-vdW-DF2": 1.45, "RPBE": 1.41}], "agreement": {"margin": 0.03, "all methods but RPBE": {"on_each_member's_sign": {"agree": 3, "disagree": 0}, "on_each_pair's_order": {"agree": 3, "disagree": 0}}, "all methods": {"on_each_member's_sign": {"agree": 3, "disagree": 0}, "on_each_pair's_order": {"agree": 3, "disagree": 0}}, "rev-vdW-DF2 against r²SCAN+rVV10": {"on_each_member's_sign": {"agree": 3, "disagree": 0}, "on_each_pair's_order": {"agree": 3, "disagree": 0}, "mean_difference": 0.0533, "mean_absolute_difference_as_percent_of_the_mean_size": 4.6, "mean_absolute_difference_in_changes_between_members_as_percent_of_their_mean_size": 11.1}, "RPBE against r²SCAN+rVV10": {"on_each_member's_sign": {"agree": 3, "disagree": 0}, "on_each_pair's_order": {"agree": 3, "disagree": 0}, "mean_difference": -0.0233, "mean_absolute_difference_as_percent_of_the_mean_size": 4.9, "mean_absolute_difference_in_changes_between_members_as_percent_of_their_mean_size": 18.1}}}, {"quantity": "the largest rise on the whole way from the reactants to the products, any desorption included, in eV", "methods_and_checks": ["Plane-wave PAW DFT on slabs in the DFT code, with no zero-point terms. A learned potential proposed the structures, r²SCAN+rVV10 converged them, and any other method is a single point on those. This sort of step hasn't been checked against measurements. Where 17 saddles from the same search were set against experiments, mostly for small molecules on silicon and metals, r²SCAN+rVV10's energy from the gas was off by 0.38 eV on average (70% of their mean size), and too low in 16. In a related check of 14 measured bonds of H, O, Cl and I atoms to metals, r²SCAN+rVV10 overbound by a mean 12% (28% in the four with a halogen), where RPBE erred by 5%. RPBE has no dispersion term, so can put a state that dispersion binds, as it does a large adsorbed molecule, far too high. The methods' agreement is therefore also counted without it."], "members": [{"member": "F", "note": "Its own record lists a doubt. Its path starts after some of the surface's atoms have changed their bonds, whose barrier wasn't calculated.", "r²SCAN+rVV10": 0.73, "rev-vdW-DF2": 0.81, "RPBE": 0.65}, {"member": "Cl", "note": "Its own record lists a doubt. Its path starts with one bond already parted, for which no saddle was located. Its path leads to Cl (on 2 Mo) + *NH–H, in a form 1.13 eV above the lowest product found in r²SCAN+rVV10. The barrier to that one wasn't calculated.", "r²SCAN+rVV10": 1.32, "rev-vdW-DF2": 1.4, "RPBE": 1.37}, {"member": "Br", "note": "Its own record lists a doubt. Its path starts with one bond already parted, for which no saddle was located. Its path leads to Br (on 3 Mo) + *NH–H, in a form 0.52 eV above the lowest product found in r²SCAN+rVV10. The barrier to that one wasn't calculated.", "r²SCAN+rVV10": 1.45, "rev-vdW-DF2": 1.45, "RPBE": 1.41}], "agreement": {"margin": 0.03, "all methods but RPBE": {"on_each_member's_sign": {"agree": 3, "disagree": 0}, "on_each_pair's_order": {"agree": 3, "disagree": 0}}, "all methods": {"on_each_member's_sign": {"agree": 3, "disagree": 0}, "on_each_pair's_order": {"agree": 3, "disagree": 0}}, "rev-vdW-DF2 against r²SCAN+rVV10": {"on_each_member's_sign": {"agree": 3, "disagree": 0}, "on_each_pair's_order": {"agree": 3, "disagree": 0}, "mean_difference": 0.0533, "mean_absolute_difference_as_percent_of_the_mean_size": 4.6, "mean_absolute_difference_in_changes_between_members_as_percent_of_their_mean_size": 11.1}, "RPBE against r²SCAN+rVV10": {"on_each_member's_sign": {"agree": 3, "disagree": 0}, "on_each_pair's_order": {"agree": 3, "disagree": 0}, "mean_difference": -0.0233, "mean_absolute_difference_as_percent_of_the_mean_size": 4.9, "mean_absolute_difference_in_changes_between_members_as_percent_of_their_mean_size": 18.1}}}, {"quantity": "the saddle's energy from the gas, in eV", "methods_and_checks": ["Plane-wave PAW DFT on slabs in the DFT code, with no zero-point terms. A learned potential proposed the structures, r²SCAN+rVV10 converged them, and any other method is a single point on those. This sort of step hasn't been checked against measurements. Where 17 saddles from the same search were set against experiments, mostly for small molecules on silicon and metals, r²SCAN+rVV10's energy from the gas was off by 0.38 eV on average (70% of their mean size), and too low in 16. In a related check of 14 measured bonds of H, O, Cl and I atoms to metals, r²SCAN+rVV10 overbound by a mean 12% (28% in the four with a halogen), where RPBE erred by 5%. RPBE has no dispersion term, so can put a state that dispersion binds, as it does a large adsorbed molecule, far too high. The methods' agreement is therefore also counted without it."], "members": [{"member": "F", "note": "Its own record lists a doubt. Its path starts after some of the surface's atoms have changed their bonds, whose barrier wasn't calculated.", "r²SCAN+rVV10": -0.24, "rev-vdW-DF2": 0.02, "RPBE": 0.3}, {"member": "Cl", "note": "Its own record lists a doubt. Its path starts with one bond already parted, for which no saddle was located. Its path leads to Cl (on 2 Mo) + *NH–H, in a form 1.13 eV above the lowest product found in r²SCAN+rVV10. The barrier to that one wasn't calculated.", "r²SCAN+rVV10": -1.16, "rev-vdW-DF2": -0.91, "RPBE": -0.24}, {"member": "Br", "note": "Its own record lists a doubt. Its path starts with one bond already parted, for which no saddle was located. Its path leads to Br (on 3 Mo) + *NH–H, in a form 0.52 eV above the lowest product found in r²SCAN+rVV10. The barrier to that one wasn't calculated.", "r²SCAN+rVV10": -1.53, "rev-vdW-DF2": -1.27, "RPBE": -0.58}], "agreement": {"margin": 0.03, "all methods but RPBE": {"on_each_member's_sign": {"agree": 2, "disagree": 0, "too_close_to_tell": 1}, "on_each_pair's_order": {"agree": 3, "disagree": 0}}, "all methods": {"on_each_member's_sign": {"agree": 2, "disagree": 1}, "on_each_pair's_order": {"agree": 3, "disagree": 0}}, "rev-vdW-DF2 against r²SCAN+rVV10": {"on_each_member's_sign": {"agree": 2, "disagree": 0, "too_close_to_tell": 1}, "on_each_pair's_order": {"agree": 3, "disagree": 0}, "mean_difference": 0.257, "mean_absolute_difference_as_percent_of_the_mean_size": 26.3, "mean_absolute_difference_in_changes_between_members_as_percent_of_their_mean_size": 0.8}, "RPBE against r²SCAN+rVV10": {"on_each_member's_sign": {"agree": 2, "disagree": 1}, "on_each_pair's_order": {"agree": 3, "disagree": 0}, "mean_difference": 0.803, "mean_absolute_difference_as_percent_of_the_mean_size": 82.3, "mean_absolute_difference_in_changes_between_members_as_percent_of_their_mean_size": 31.8}}}, {"quantity": "the reaction energy, in eV", "methods_and_checks": ["Plane-wave PAW DFT on slabs in the DFT code, with no zero-point terms. A learned potential proposed the structures, r²SCAN+rVV10 converged them, and any other method is a single point on those. This sort of step hasn't been checked against measurements. Where 17 saddles from the same search were set against experiments, mostly for small molecules on silicon and metals, r²SCAN+rVV10's energy from the gas was off by 0.38 eV on average (70% of their mean size), and too low in 16. In a related check of 14 measured bonds of H, O, Cl and I atoms to metals, r²SCAN+rVV10 overbound by a mean 12% (28% in the four with a halogen), where RPBE erred by 5%. RPBE has no dispersion term, so can put a state that dispersion binds, as it does a large adsorbed molecule, far too high. The methods' agreement is therefore also counted without it."], "members": [{"member": "F", "note": "Its own record lists a doubt. Its path starts after some of the surface's atoms have changed their bonds, whose barrier wasn't calculated. Its path ends as F (on 1 Mo) + *NH–H. It's to the lowest product found, which is at another bond or site than the path. The path's own is -1.67 eV in r²SCAN+rVV10. The lowest product also has Mo77–N81 and N81–Mo94 parted, which its energy includes. The lowest product found is F (on 2 Mo) + *NH–H.", "r²SCAN+rVV10": -1.81, "rev-vdW-DF2": -1.45, "RPBE": -1.13}, {"member": "Cl", "note": "Its own record lists a doubt. Its path ends as Cl (on 2 Mo) + *NH–H. It's to the lowest product found, which is at another bond or site than the path. The path's own is -1.54 eV in r²SCAN+rVV10. The lowest product also has Mo95–Cl97 formed, and Mo80–N81 and N81–Mo94 parted, which its energy includes. The lowest product found is another form of Cl (on 2 Mo) + *NH–H.", "r²SCAN+rVV10": -2.67, "rev-vdW-DF2": -2.32, "RPBE": -1.74}, {"member": "Br", "note": "Its own record lists a doubt. Its path ends as Br (on 3 Mo) + *NH–H. It's to the lowest product found, which is at another bond or site than the path. The path's own is -2.38 eV in r²SCAN+rVV10. The lowest product also has Mo77–N81 and N81–Mo94 parted, which its energy includes. The lowest product found is Br (on 2 Mo) + *NH–H.", "r²SCAN+rVV10": -2.9, "rev-vdW-DF2": -2.51, "RPBE": -1.94}], "agreement": {"margin": 0.03, "all methods but RPBE": {"on_each_member's_sign": {"agree": 3, "disagree": 0}, "on_each_pair's_order": {"agree": 3, "disagree": 0}}, "all methods": {"on_each_member's_sign": {"agree": 3, "disagree": 0}, "on_each_pair's_order": {"agree": 3, "disagree": 0}}, "rev-vdW-DF2 against r²SCAN+rVV10": {"on_each_member's_sign": {"agree": 3, "disagree": 0}, "on_each_pair's_order": {"agree": 3, "disagree": 0}, "mean_difference": 0.367, "mean_absolute_difference_as_percent_of_the_mean_size": 14.9, "mean_absolute_difference_in_changes_between_members_as_percent_of_their_mean_size": 3.7}, "RPBE against r²SCAN+rVV10": {"on_each_member's_sign": {"agree": 3, "disagree": 0}, "on_each_pair's_order": {"agree": 3, "disagree": 0}, "mean_difference": 0.857, "mean_absolute_difference_as_percent_of_the_mean_size": 34.8, "mean_absolute_difference_in_changes_between_members_as_percent_of_their_mean_size": 25.7}}}]}